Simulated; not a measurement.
{"material": "amorphous W₆₀Zr₂₄B₁₆", "family": "amorphous metals", "design": {"base": "W", "second": "Zr", "second_percent": 24, "third": "B", "third_percent": 16, "fourth": null, "fourth_percent": 0}, "nominal_atomic_percent": {"B": 16.0, "W": 60.0, "Zr": 24.0}, "method": "One cell of this glass, which learned potentials quenched from the melt and DFT then relaxed. One cell's values scatter about the glass's. So fast a quench leaves more disorder than a real glass has, and the composition may really crystallise or unmix. VASP then calculated the cells in r²SCAN at one k-point, without spin. A cell counts as relaxed if no force is over 0.15 eV/Å. For the moduli, our DFT code relaxed the atoms of this cell further, to a tolerance of 0.01 eV/Å, in r²SCAN at one k-point, at VASP's volume and with spin treated as in VASP. Atoms moved by up to 0.51 Å, so the moduli are of a slightly different structure from the other values'. Our DFT code then relaxed the atoms again under each of six strains, at ±1%. A cell gives no moduli if an atom then moves by over 0.15 Å. One k-point is coarse for a metal, so a finer mesh could move the moduli either way. The moduli are Voigt's averages, an upper bound. Neighbours are counted within the mean of their solid-angle shells (but within 0.4 Å of the sum of their covalent radii for a pair of B or P with B, Si, P or Ge), and their means are over the atoms. The mean bond length averages each kind of bond's median. The formation energy is from the elements' crystals and molecules, whose runs had their own cutoff and k-meshes, with no correction.", "check_against_measurements": {"summary": "Against measurements on amorphous metals, this method's mean error, and its root-mean-square error in a change, were: density 3% high and 9% (31 cases); Young's modulus 9% low and 17% (58 cases, and 2 with no value). Over amorphous materials of all sorts, they were 1% high and 2% for 50 bond lengths, and 1% high and 13% for 53 coordination numbers. No formation energy or thermal conductivity was compared. Magnetisations were compared almost only for alloys rich in Fe, Co and Ni. The spins start parallel, so a dilute alloy can keep a moment here and really be no ferromagnet, as Co₄₅Y₅₅ did, with 0.12 T. Moduli for which DFT relaxed the atoms under strain, as here, weren't compared with measurements. In those that were, a learned potential proposed how the atoms shift, which relaxes them less fully, and so gives stiffer values. So this record's method is probably further below measured moduli, on average, than that comparison shows.", "properties": {"density": {"bar": "missed, with an error in a change of 9%, against a bar of 5.5% and 80% for predicting no change", "least_change_taken_as_resolved": "10%"}, "Young's modulus": {"bar": "unchecked", "least_change_taken_as_resolved": "22%"}}}, "atoms_in_the_cell": {"B": 16, "W": 60, "Zr": 24}, "density_g_per_cm3": 13.511, "youngs_modulus_gpa": 157.295, "mean_coordination": 12.06, "mean_bond_length_angstrom": 2.867, "formation_energy_ev_per_atom": 0.14, "bulk_modulus_gpa": 194.292, "shear_modulus_gpa": 57.614, "failures": [], "structure_from_the_learned_potential": {"cubic_cell_side_angstrom": 11.829, "positions_angstrom": {"B": [[4.251, 0.582, 11.389], [9.654, 1.343, 1.201], [3.018, 4.745, 4.665], [3.571, 1.067, 3.486], [4.611, 9.326, 2.018], [7.939, 1.923, 9.329], [0.5, 5.033, 0.091], [0.834, 10.73, 11.112], [11.08, 9.417, 8.892], [0.946, 2.905, 6.195], [2.285, 4.983, 2.962], [6.835, 8.593, 4.854], [6.662, 9.537, 8.087], [3.712, 10.219, 7.069], [9.833, 6.407, 2.275], [6.589, 5.907, 2.468]], "W": [[11.685, 7.525, 8.175], [2.981, 2.373, 5.502], [6.405, 1.114, 10.791], [9.387, 6.277, 7.117], [11.433, 7.921, 5.607], [3.279, 11.352, 5.199], [10.675, 3.442, 0.151], [0.025, 0.876, 0.401], [1.546, 5.24, 6.476], [6.214, 3.661, 2.672], [8.215, 6.25, 9.325], [1.873, 3.163, 8.265], [2.11, 8.349, 6.414], [3.668, 4.702, 10.139], [4.495, 8.429, 7.969], [6.947, 6.085, 4.71], [6.754, 7.668, 6.888], [9.047, 8.758, 7.887], [5.438, 1.03, 1.789], [4.221, 6.231, 6.13], [5.85, 10.486, 6.287], [2.687, 1.051, 1.119], [5.726, 10.584, 0.324], [1.803, 6.789, 4.198], [9.463, 1.201, 10.782], [2.57, 8.137, 2.055], [5.506, 7.724, 1.254], [8.056, 7.553, 2.854], [2.057, 0.575, 10.013], [11.555, 2.276, 9.516], [7.812, 2.795, 0.488], [8.003, 11.649, 0.761], [0.858, 3.879, 4.272], [0.864, 10.436, 1.555], [8.179, 8.959, 0.883], [3.589, 3.166, 2.945], [11.258, 11.508, 9.439], [8.941, 8.572, 5.211], [9.614, 1.386, 7.845], [8.612, 4.648, 2.311], [3.724, 0.79, 7.423], [4.702, 3.018, 0.24], [5.625, 1.178, 4.508], [5.243, 3.811, 5.182], [6.415, 3.696, 9.696], [1.216, 3.338, 1.677], [2.503, 6.549, 8.557], [4.178, 2.059, 9.603], [1.737, 3.075, 11.051], [5.451, 6.147, 8.91], [3.996, 7.561, 10.712], [8.06, 1.476, 2.944], [1.355, 9.672, 4.137], [4.243, 4.025, 7.592], [3.409, 10.848, 2.704], [4.447, 5.878, 3.233], [6.931, 4.832, 7.172], [10.525, 2.729, 2.676], [9.085, 3.873, 9.609], [0.119, 5.68, 2.135]], "Zr": [[8.15, 3.271, 5.116], [1.121, 0.89, 3.542], [11.108, 8.283, 2.557], [6.417, 1.71, 7.445], [6.445, 5.533, 11.814], [10.265, 5.675, 4.508], [10.304, 9.871, 11.43], [4.436, 8.524, 4.5], [4.889, 10.961, 9.303], [8.26, 11.677, 5.615], [1.838, 9.741, 8.882], [3.132, 10.045, 11.745], [0.934, 0.712, 7.17], [10.631, 1.586, 5.126], [9.822, 6.344, 11.76], [6.794, 8.47, 10.228], [0.959, 7.731, 11.405], [10.089, 11.165, 2.842], [11.109, 10.389, 6.505], [2.956, 5.555, 0.764], [6.654, 10.391, 3.162], [10.791, 3.783, 7.091], [8.098, 11.191, 9.119], [0.045, 5.108, 9.589]]}}, "structure_relaxed_by_dft": {"cubic_cell_side_angstrom": 11.807, "positions_angstrom": {"B": [[4.198, 0.55, 11.367], [9.619, 1.382, 1.186], [3.04, 4.725, 4.676], [3.466, 1.016, 3.636], [4.668, 9.381, 2.033], [7.889, 1.879, 9.321], [0.369, 5.188, 0.183], [0.792, 10.694, 11.04], [11.278, 9.255, 8.829], [0.856, 3.129, 6.371], [2.228, 4.912, 2.952], [6.988, 8.921, 4.934], [6.687, 9.474, 8.086], [3.775, 10.09, 6.952], [9.688, 6.409, 2.302], [6.573, 5.801, 2.382]], "W": [[0.021, 7.431, 7.843], [2.825, 2.373, 5.548], [6.362, 1.11, 10.799], [9.408, 6.871, 6.853], [11.577, 7.465, 5.091], [2.897, 11.243, 5.347], [10.667, 3.495, 0.207], [11.806, 0.897, 0.358], [1.653, 5.335, 6.518], [6.136, 3.565, 2.702], [8.338, 6.095, 9.135], [1.87, 3.231, 8.342], [2.204, 8.289, 6.362], [3.759, 4.718, 10.177], [4.605, 8.347, 7.922], [6.794, 5.886, 4.64], [6.897, 7.698, 6.779], [9.186, 8.929, 8.183], [5.424, 1.003, 1.806], [4.326, 6.174, 6.11], [5.869, 10.562, 6.337], [2.657, 1.043, 1.176], [5.755, 10.547, 0.281], [2.073, 6.792, 4.081], [9.459, 1.153, 10.772], [2.685, 8.239, 1.997], [5.492, 7.697, 1.283], [7.858, 7.533, 2.93], [2.015, 0.605, 10.029], [11.505, 2.314, 9.532], [7.774, 2.771, 0.491], [7.981, 11.625, 0.756], [0.802, 3.974, 4.383], [0.843, 10.394, 1.504], [8.165, 8.969, 0.973], [3.472, 3.097, 3.003], [11.219, 11.407, 9.337], [9.256, 8.714, 4.957], [9.571, 1.37, 7.873], [8.525, 4.607, 2.233], [3.658, 0.777, 7.437], [4.668, 2.988, 0.279], [5.542, 1.141, 4.551], [5.18, 3.731, 5.223], [6.416, 3.637, 9.666], [1.148, 3.324, 1.705], [2.647, 6.539, 8.592], [4.148, 2.062, 9.627], [1.739, 3.152, 11.076], [5.604, 6.118, 8.858], [4.058, 7.57, 10.64], [8.037, 1.434, 2.937], [1.271, 9.504, 4.064], [4.274, 4.015, 7.659], [3.395, 10.819, 2.8], [4.474, 5.771, 3.11], [7.07, 4.817, 7.133], [10.492, 2.685, 2.712], [9.089, 3.733, 9.789], [11.787, 5.609, 2.289]], "Zr": [[7.982, 3.056, 5.126], [1.025, 0.863, 3.531], [11.027, 8.259, 2.313], [6.404, 1.651, 7.432], [6.498, 5.505, 11.757], [9.806, 5.349, 4.514], [10.236, 9.893, 11.349], [4.53, 8.569, 4.503], [4.87, 10.906, 9.294], [8.27, 11.573, 5.607], [1.928, 9.782, 8.732], [3.124, 10.066, 11.722], [0.816, 0.828, 7.238], [10.584, 1.711, 5.216], [9.75, 6.359, 11.705], [6.911, 8.395, 10.22], [0.896, 7.877, 11.243], [10.057, 11.108, 2.829], [11.191, 10.13, 6.395], [2.788, 5.661, 0.758], [6.666, 10.442, 3.129], [10.635, 4.093, 7.226], [7.936, 11.185, 9.17], [0.179, 5.221, 9.655]]}}, "run_times": ["tight r²SCAN relaxation in our DFT code, 6 runs (100 atoms): 24 to 69 s each on 16 vCPUs (AMD EPYC, Intel Xeon).", "r²SCAN relaxations in our DFT code at a strain of each sign, 20 runs (100 atoms): 53 to 200 s each on 16 vCPUs (AMD EPYC, Intel Xeon)."]}